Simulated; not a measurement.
{"series": "Wet etching of SiF₃–NHBH₂, with 3 further water molecules", "what_changes": "the etchant", "about": "These values are gathered from the members' own records, and the series may have further members that aren't given here. A pair of members is compared in the methods that have both. The methods disagree on it if two put it in opposite orders, each by more than any stated margin, and it's otherwise too close to tell if one is within that margin. Signs are counted likewise. A percentage is null where the mean size is within the margin. Agreement between methods doesn't show that they're right.", "quantities": [{"quantity": "the free-energy barrier at 25 °C, in kJ/mol, as the largest rise from the separate reactants, their complex or an intermediate", "methods_and_checks": ["Each cluster is a free molecule, whose name gives the bond that breaks after a dash, or as atoms 1 and 2 of its SMILES, and one step's rate isn't a film's etch rate. The functionals' values are def2-TZVPD single points by PySCF 2.15.1, in SMD water unless another continuum is named, on B3LYP-D4's structures, which a learned potential proposed, and with B3LYP-D4's vibrations. Any CCSD(T) is Psi4 1.11's DLPNO, with MP2's correction to the basis limit and ωB97M-V's solvation. The separate reactants are the cluster alone, and the etchant with its waters, each at 1 mol/L but for water, which is pure. Every method's barrier is along the path whose top is the lowest found by ωB97M-V, though it may start from a minimum beside that path, and every method's highest free energy is on that same path, which needn't be the lowest by the other methods. These calculations missed their check against measurements. ωB97M-V's barriers are 13 kJ/mol (17%) off on average for molecules in water, and order 49 of 53 clearly different pairs rightly, but its differences are about as far off as the measured ones are large. Against films' etch rates it's 27 kJ/mol (30%) off for Si, Ge and their compounds, and 44 (54%) too low for metals' oxides. It orders only 24 of 35 clear pairs of films rightly, and wrongly makes nitride faster than silica in dilute HF, and Ge slower than Si in H₂O₂.", {"for": ["OH⁻", "H₃O⁺ (hydrolysis)", "water, helped by H₃PO₄"], "about": "Water's own path also runs in such a bath, so a barrier above water's doesn't mean that this etchant slows the step."}, {"for": ["H₃O⁺ (hydrolysis)"], "about": "H₃O⁺ has to stay beside the bond, and one of its own few waters attacks, so its barrier is probably higher than in a bath. "}, {"for": ["HF with H₃O⁺"], "about": "The etchant's parts start together, and the cost of bringing them together from a dilute bath is left out."}], "members": [{"member": "water", "note": "Associative. Its record lists a doubt.", "ωB97M-V": 52.0, "PBE0-D3(BJ)": 47.6, "r²SCAN-D4": 41.3, "LC-ωPBE-D3(BJ)": 45.5, "CCSD(T)": 61.7, "ωB97M-V in C-PCM": 60.4}, {"member": "OH⁻", "note": "Associative.", "ωB97M-V": 98.8, "PBE0-D3(BJ)": 88.9, "r²SCAN-D4": 83.5, "LC-ωPBE-D3(BJ)": 93.6, "CCSD(T)": 100.4, "ωB97M-V in C-PCM": 98.4}, {"member": "H₃O⁺ (hydrolysis)", "note": "Associative.", "PBE0-D3(BJ)": 96.5, "r²SCAN-D4": 89.0, "LC-ωPBE-D3(BJ)": 92.8, "CCSD(T)": 96.8, "ωB97M-V in C-PCM": 113.0}, {"member": "HF", "note": "Associative.", "ωB97M-V": 43.5, "PBE0-D3(BJ)": 42.7, "r²SCAN-D4": 36.7, "LC-ωPBE-D3(BJ)": 40.6, "CCSD(T)": 48.7, "ωB97M-V in C-PCM": 54.9}, {"member": "F⁻", "note": "Associative.", "ωB97M-V": 76.3, "PBE0-D3(BJ)": 70.4, "r²SCAN-D4": 61.9, "LC-ωPBE-D3(BJ)": 70.7, "CCSD(T)": 88.9, "ωB97M-V in C-PCM": 78.1}, {"member": "HF₂⁻", "note": "Associative.", "ωB97M-V": 49.6, "PBE0-D3(BJ)": 50.9, "r²SCAN-D4": 48.5, "LC-ωPBE-D3(BJ)": 46.6, "CCSD(T)": 47.9, "ωB97M-V in C-PCM": 54.4}, {"member": "HF with H₃O⁺", "note": "Associative. Its zero leaves out the coming together of HF and H₃O⁺ from a dilute bath, whose free energy is +21 kJ/mol by ωB97M-V at 1 mol/L, from three waters round each.", "ωB97M-V": 56.7, "PBE0-D3(BJ)": 59.8, "r²SCAN-D4": 53.4, "LC-ωPBE-D3(BJ)": 59.7, "CCSD(T)": 58.7, "ωB97M-V in C-PCM": 75.8}, {"member": "H₃PO₄", "note": "Associative.", "ωB97M-V": 62.0, "PBE0-D3(BJ)": 56.3, "r²SCAN-D4": 50.1, "LC-ωPBE-D3(BJ)": 56.5, "ωB97M-V in C-PCM": 71.3}, {"member": "water, helped by H₃PO₄", "note": "Associative.", "ωB97M-V": 68.4, "PBE0-D3(BJ)": 59.0, "r²SCAN-D4": 52.2, "LC-ωPBE-D3(BJ)": 58.9, "ωB97M-V in C-PCM": 79.5}]}, {"quantity": "the path's highest free energy above the separate reactants at 25 °C, in kJ/mol", "methods_and_checks": ["Each cluster is a free molecule, whose name gives the bond that breaks after a dash, or as atoms 1 and 2 of its SMILES, and one step's rate isn't a film's etch rate. The functionals' values are def2-TZVPD single points by PySCF 2.15.1, in SMD water unless another continuum is named, on B3LYP-D4's structures, which a learned potential proposed, and with B3LYP-D4's vibrations. Any CCSD(T) is Psi4 1.11's DLPNO, with MP2's correction to the basis limit and ωB97M-V's solvation. The separate reactants are the cluster alone, and the etchant with its waters, each at 1 mol/L but for water, which is pure. Every method's barrier is along the path whose top is the lowest found by ωB97M-V, though it may start from a minimum beside that path, and every method's highest free energy is on that same path, which needn't be the lowest by the other methods. These calculations missed their check against measurements. ωB97M-V's barriers are 13 kJ/mol (17%) off on average for molecules in water, and order 49 of 53 clearly different pairs rightly, but its differences are about as far off as the measured ones are large. Against films' etch rates it's 27 kJ/mol (30%) off for Si, Ge and their compounds, and 44 (54%) too low for metals' oxides. It orders only 24 of 35 clear pairs of films rightly, and wrongly makes nitride faster than silica in dilute HF, and Ge slower than Si in H₂O₂.", {"for": ["OH⁻", "H₃O⁺ (hydrolysis)", "water, helped by H₃PO₄"], "about": "Water's own path also runs in such a bath, so a barrier above water's doesn't mean that this etchant slows the step."}, {"for": ["H₃O⁺ (hydrolysis)"], "about": "H₃O⁺ has to stay beside the bond, and one of its own few waters attacks, so its barrier is probably higher than in a bath. "}, {"for": ["HF with H₃O⁺"], "about": "The etchant's parts start together, and the cost of bringing them together from a dilute bath is left out."}], "members": [{"member": "water", "ωB97M-V": 52.0, "PBE0-D3(BJ)": 47.6, "r²SCAN-D4": 38.9, "LC-ωPBE-D3(BJ)": 45.5, "CCSD(T)": 61.7, "ωB97M-V in C-PCM": 60.4}, {"member": "OH⁻", "ωB97M-V": 35.2, "PBE0-D3(BJ)": 38.3, "r²SCAN-D4": 31.6, "LC-ωPBE-D3(BJ)": 43.3, "CCSD(T)": 38.6, "ωB97M-V in C-PCM": 27.8}, {"member": "H₃O⁺ (hydrolysis)", "PBE0-D3(BJ)": 96.5, "r²SCAN-D4": 89.0, "LC-ωPBE-D3(BJ)": 92.8, "CCSD(T)": 96.8, "ωB97M-V in C-PCM": 113.0}, {"member": "HF", "ωB97M-V": 43.5, "PBE0-D3(BJ)": 42.7, "r²SCAN-D4": 35.3, "LC-ωPBE-D3(BJ)": 40.6, "CCSD(T)": 48.7, "ωB97M-V in C-PCM": 54.9}, {"member": "F⁻", "ωB97M-V": 45.3, "PBE0-D3(BJ)": 47.7, "r²SCAN-D4": 30.9, "LC-ωPBE-D3(BJ)": 47.6, "CCSD(T)": 61.2, "ωB97M-V in C-PCM": 44.6}, {"member": "HF₂⁻", "ωB97M-V": 38.4, "PBE0-D3(BJ)": 41.5, "r²SCAN-D4": 30.1, "LC-ωPBE-D3(BJ)": 42.0, "CCSD(T)": 44.3, "ωB97M-V in C-PCM": 44.2}, {"member": "HF with H₃O⁺", "ωB97M-V": 56.7, "PBE0-D3(BJ)": 59.8, "r²SCAN-D4": 53.4, "LC-ωPBE-D3(BJ)": 59.7, "CCSD(T)": 58.7, "ωB97M-V in C-PCM": 75.8}, {"member": "H₃PO₄", "ωB97M-V": 62.0, "PBE0-D3(BJ)": 56.3, "r²SCAN-D4": 50.1, "LC-ωPBE-D3(BJ)": 56.5, "ωB97M-V in C-PCM": 71.3}, {"member": "water, helped by H₃PO₄", "ωB97M-V": 68.4, "PBE0-D3(BJ)": 59.0, "r²SCAN-D4": 52.2, "LC-ωPBE-D3(BJ)": 58.9, "ωB97M-V in C-PCM": 79.5}]}, {"quantity": "the free energy of the whole reaction with the neutral reagent, between separate molecules with no explicit water at 25 °C, in kJ/mol", "methods_and_checks": ["Each cluster is a free molecule, whose name gives the bond that breaks after a dash, or as atoms 1 and 2 of its SMILES, and one step's rate isn't a film's etch rate. The functionals' values are def2-TZVPD single points by PySCF 2.15.1, in SMD water unless another continuum is named, on B3LYP-D4's structures, which a learned potential proposed, and with B3LYP-D4's vibrations. Any CCSD(T) is Psi4 1.11's DLPNO, with MP2's correction to the basis limit and ωB97M-V's solvation. The separate reactants are the cluster alone, and the etchant with its waters, each at 1 mol/L but for water, which is pure.", "Against eight measured equilibria, ωB97M-V's net reactions are 28 kJ/mol (109%) too favourable for the four in which HF replaces a borate's OH, and 6 (47%) off on average for the rest.", {"for": ["HF"], "about": "Against the NBS tables (Wagman et al., J. Phys. Chem. Ref. Data 11, Suppl. 2, 1982), ωB97M-V in SMD hydrates a lone HF 14 kJ/mol (43%) too weakly, and a water 4 kJ/mol (16%) too strongly, which by itself makes the side with HF too high."}], "members": [{"member": "water", "ωB97M-V": -55.1, "PBE0-D3(BJ)": -54.1, "r²SCAN-D4": -59.1, "LC-ωPBE-D3(BJ)": -53.2, "CCSD(T)": -54.7, "ωB97M-V in C-PCM": -60.8}, {"member": "HF", "ωB97M-V": -66.9, "PBE0-D3(BJ)": -64.9, "r²SCAN-D4": -73.9, "LC-ωPBE-D3(BJ)": -62.8, "CCSD(T)": -69.1, "ωB97M-V in C-PCM": -70.1}, {"member": "H₃PO₄", "ωB97M-V": -30.7, "PBE0-D3(BJ)": -30.2, "r²SCAN-D4": -34.2, "LC-ωPBE-D3(BJ)": -30.2, "CCSD(T)": -32.2, "ωB97M-V in C-PCM": -35.6}], "agreement": {"margin": 4.0, "all methods": {"on_each_member's_sign": {"agree": 3, "disagree": 0}, "on_each_pair's_order": {"agree": 3, "disagree": 0}}, "PBE0-D3(BJ) against ωB97M-V": {"on_each_member's_sign": {"agree": 3, "disagree": 0}, "on_each_pair's_order": {"agree": 3, "disagree": 0}, "mean_difference": 1.17, "mean_absolute_difference_as_percent_of_the_mean_size": 2.3, "mean_absolute_difference_in_changes_between_members_as_percent_of_their_mean_size": 4.1}, "r²SCAN-D4 against ωB97M-V": {"on_each_member's_sign": {"agree": 3, "disagree": 0}, "on_each_pair's_order": {"agree": 3, "disagree": 0}, "mean_difference": -4.83, "mean_absolute_difference_as_percent_of_the_mean_size": 9.5, "mean_absolute_difference_in_changes_between_members_as_percent_of_their_mean_size": 9.7}, "LC-ωPBE-D3(BJ) against ωB97M-V": {"on_each_member's_sign": {"agree": 3, "disagree": 0}, "on_each_pair's_order": {"agree": 3, "disagree": 0}, "mean_difference": 2.17, "mean_absolute_difference_as_percent_of_the_mean_size": 4.3, "mean_absolute_difference_in_changes_between_members_as_percent_of_their_mean_size": 9.9}, "CCSD(T) against ωB97M-V": {"on_each_member's_sign": {"agree": 3, "disagree": 0}, "on_each_pair's_order": {"agree": 3, "disagree": 0}, "mean_difference": -1.1, "mean_absolute_difference_as_percent_of_the_mean_size": 2.7, "mean_absolute_difference_in_changes_between_members_as_percent_of_their_mean_size": 7.2}, "ωB97M-V in C-PCM against ωB97M-V": {"on_each_member's_sign": {"agree": 3, "disagree": 0}, "on_each_pair's_order": {"agree": 3, "disagree": 0}, "mean_difference": -4.6, "mean_absolute_difference_as_percent_of_the_mean_size": 9.0, "mean_absolute_difference_in_changes_between_members_as_percent_of_their_mean_size": 6.9}}}]}